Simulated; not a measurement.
{"formula": "Ni4TiGeO8", "space_group": "F-43m", "property": "effective masses", "method": {"name": "r²SCAN+U without spin–orbit coupling or phonons, as the bare bands' conductivity masses, averaged over each edge's carriers at 300 K", "program": "The DFT code and BoltzTraP2 26.3.1", "known_error": "We have no test on magnets, whose masses depend strongly on the functional and the U."}, "notes": ["The distance to the next band is the least at one k-point, among the states within 0.1 eV of the edge.", "The masses are averaged over magnetic domains.", "The moments are held in their order, which a real crystal may have lost at 300 K. Another order, even of nearly the same energy, can halve or double a heavy mass.", "These masses can depend strongly on the U, and with the same U two codes differed by a quarter in one of our tests. Real carriers in such a crystal may hop as small polarons, which are left out.", "The remaining notes are on the crystal's structure and ground state.", "In our tests on oxides of divalent Mn or Ni, the gap in r²SCAN with a U was mostly too narrow, by up to 1.8 eV.", "r²SCAN+U can choose the wrong magnetic order, or give one to a crystal that really has none."], "values": {"electron_mass_mₑ": 0.43, "electron_density_of_states_mass_mₑ": 0.41, "effective_density_of_conduction_states_at_300_K_per_cm3": 6.6e+18, "distance_to_the_next_conduction_band_of_its_spin_eV": 0.12, "hole_mass_mₑ": 2.8, "hole_density_of_states_mass_mₑ": 9.1, "effective_density_of_valence_states_at_300_K_per_cm3": 6.9e+20, "distance_to_the_next_valence_band_of_its_spin_eV": 0.0}, "structure": {"cell": {"a": 8.298}, "sites": [["Ni", "16e", 0.6256, 0.6256, 0.6256], ["Ti", "4a", 0, 0, 0], ["Ge", "4c", 0.25, 0.25, 0.25], ["O", "16e", 0.3744, 0.3744, 0.3744], ["O", "16e", 0.8723, 0.8723, 0.8723]], "relaxed_in": "r²SCAN+U (U = 2.4 eV on Ni and 1.4 eV on Ti)", "starting_structure": "a calculated one from the Materials Project"}, "ground_state": {"method": "r²SCAN+U", "program": "dft", "energy_above_hull_meV_per_atom": 2, "magnetic_order": "antiferromagnetic"}, "notes_on_the_results": {"notes": ["The magnetic cell is twice as large as the crystal's primitive cell. That folds the bands, so the next band can be the same one, brought from another wavevector."]}, "run_times": {"this_property": ["r²SCAN+U single point with band energies, 5 runs (28 atoms, 216 k-points, spin-polarised): from 40 s (bands at 30 k-points) to 3.4 min (bands at 320 k-points) on 16 vCPUs (AMD EPYC), summing to 11 min.", "BoltzTraP2, band interpolation and Boltzmann transport (28 atoms, 16 bands, 452 irreducible k-points): 9 s on 4 vCPUs (AMD EPYC).", "Together these used 3.0 vCPU-hours."]}}